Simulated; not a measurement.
{"subject": "Diffusion of one Sb adatom at an A step (with a square microfacet) of Au(111)", "series": ["Adatoms at an A step (with a square microfacet) of Au(111), in which the adatom changes", "Sb adatoms at an A step (with a square microfacet) of metals' close-packed faces, in which the substrate's metal changes"], "substrate": "The cell has Au₈₀ and one adatom, in 11.60 × 11.96 Å at 90°, and is 24.9 Å high. It was cut from the fcc crystal (a = 4.101 Å in r²SCAN+rVV10), with close-packed rows along x, and its lowest 40 atoms are held. The slab is the vicinal (3 2 2) face, whose straight steps have no kinks and lie only four or five rows apart. The clean slab was relaxed in each semilocal method, also from one random shake, which found nothing lower by over 0.02 eV. No other reconstruction was tried, whatever the real face does.", "method": {"r²SCAN+rVV10": "Plane-wave PAW in the DFT code, with a cutoff of 450 eV (the middle of a smooth one), 3 × 3 k-points centred on Γ, Gaussian smearing of 0.15 eV extrapolated to zero, and a dipole correction. Spin is collinear, with a free moment. Each site and saddle is converged to 0.03 eV/Å on DFT's own forces, and each saddle's DFT curvature along its path is negative or nearly zero, unless a doubt says otherwise. Forces had an SCF tolerance of 1e-6 eV an atom, which is looser than the default. Each energy had the default, and the program's search for lower electronic states.", "PBEsol": "Converged in the same way at its own lattice constant (-0.4%), with a cutoff of 420 eV. Its points began at r²SCAN+rVV10's, and it had no search of its own for other sites or paths.", "RPBE": "Converged in the same way at its own lattice constant (+2.4%), with a cutoff of 420 eV. Its points began at r²SCAN+rVV10's, and it had no search of its own for other sites or paths.", "search": "The learned potential PET-MAD-S v1.6.0, corrected to this case's 44 r²SCAN+rVV10 points, proposed the structures. From 18 unlike places it found 6 sites and traced 5 paths between sites, and 3 exchanges with one surface atom, of which DFT followed the lowest if it came within about 0.6 eV of the hops. Every energy here is DFT's, but which sites a saddle joins, and the stability of each point in other directions, rest on that corrected potential.", "left_out": "The energies have no zero-point or thermal part, and no spin–orbit coupling. The cell is neutral, and the surface has no defects but those named."}, "known_errors": ["Against 5 measured barriers along steps, r²SCAN+rVV10's median error is 35% (0.27 eV), and against 10 measured Ehrlich–Schwoebel barriers it is 0.15 eV (120% of their mean size), with 0.68 eV the worst. PBEsol's are 39% and 136%, and RPBE's 30% and 98%. Always guessing the median measured value would err by 18% and 0.05 eV (44%), so both miss our marks. It was noticed afterwards that one measured descent probably counts from a trap at the step's brink. Counted so, r²SCAN+rVV10's median error falls to 0.10 eV (85%), which still misses. Real steps have kinks, at which descent can be easier. On flat faces, mostly of metals, r²SCAN+rVV10's barriers have a median error of 26% against 87 measurements, which misses our mark of 20%.", "Against 26 measured adsorption energies of metal atoms, nearly all on metals, r²SCAN+rVV10's median error is 26% (0.53 eV; always guessing the measured median gives 15%), and it binds too strongly in 21. That misses our mark of 10%.", "A harder search from other starts, begun on another potential, was made for 7 random cases of this sort (1 slower one had not ended, and may do worse). It changed none of 27 barriers by over 0.03 eV, and 1 more had a value in only one of the searches. Rearranged structures are only met by chance, and it met one over 0.1 eV below the usual search's lowest in none of those cases.", "In 4 random cases at steps, one more layer with a finer k-mesh and more vacuum changed barriers by a mean of 0.02 eV (4% of their mean size) and at most 0.05 eV, and adsorption energies by a mean of 0.01 eV (1% or less of their mean size) and at most 0.01 eV. It changed one case's Ehrlich–Schwoebel barriers by more, from +0.09 to -0.06 eV by a hop, and from -0.07 to -0.16 by exchange. Wider terraces weren't tried. "], "meanings": "An adsorption energy is from the clean slab and the free atom, and is negative where the atom binds. The terrace's hop runs along the step, between the first and second rows behind the edge's own. A barrier for descending counts from the lowest site at the brink, or from the terrace's if the brink has none. An Ehrlich–Schwoebel barrier is the descent's saddle less that of the terrace's hop. In an exchange the adatom takes the place of an atom of the edge, and pushes it out to the step's foot. Exchange on the terrace and along the foot isn't covered, though on some (100) faces it is the terrace's easier move.", "energies_eV": {"barrier for hopping on the terrace": {"r²SCAN+rVV10": 0.168, "PBEsol": 0.162, "RPBE": 0.123}, "barrier for hopping along the step's foot": {"r²SCAN+rVV10": 0.6, "PBEsol": 0.635, "RPBE": 0.544}, "barrier for descending by a hop": {"r²SCAN+rVV10": 0.498, "PBEsol": 0.506, "RPBE": 0.452}, "barrier for descending by exchange": {"r²SCAN+rVV10": 0.141, "PBEsol": 0.084, "RPBE": 0.113}, "adsorption energy at the step's foot": {"r²SCAN+rVV10": -3.916, "PBEsol": -4.236, "RPBE": -3.073}}, "agreement_between_methods": ["The barrier for hopping along the step's foot spans 0.091 eV among these 3 methods, or 15% of their mean size.", "The adsorption energy at the step's foot spans 1.163 eV among these 3 methods, or 31% of their mean size.", "Of descent by a hop and descent by exchange, descent by exchange is lower in r²SCAN+rVV10, PBEsol and RPBE.", "They agree on the sign of each energy that more than one of them gives."], "rates_per_second": {"about": "At 25, 100, 250 and 400 °C, for crossing one copy of that saddle from the site that its barrier counts from, by transition-state theory with no tunnelling or recrossing. Every method takes r²SCAN+rVV10's prefactors, which treat the adatom alone, on a held slab, as a quantum harmonic oscillator. The prefactors haven't been checked against measurements, and an error of 0.1 eV in a barrier changes a rate 49-fold at 25 °C and 5.6-fold at 400 °C.", "hopping on the terrace": {"prefactor": "2.5e12, 2.5e12, 2.5e12, 2.5e12 (from vibrations of 2.8, 3.0 and 4.7 THz at the site, and 3.3 and 4.6 THz across the saddle)", "note": "The barrier is under 3 kT from 250 °C in RPBE, and from 400 °C in r²SCAN+rVV10 and PBEsol. The motion is then no longer by separate hops, and the rate is only a scale.", "r²SCAN+rVV10": "3.7e9, 1.4e10, 6.1e10, 1.4e11", "PBEsol": "4.6e9, 1.6e10, 6.9e10, 1.5e11", "RPBE": "2.1e10, 5.5e10, 1.6e11, 3.0e11", "fastest_over_slowest": "5.8, 4.1, 2.7, 2.2"}, "hopping along the step's foot": {"prefactor": "3.0e12, 3.0e12, 3.0e12, 3.0e12 (from vibrations of 2.7, 2.8 and 3.9 THz at the site, and 2.3 and 4.3 THz across the saddle)", "r²SCAN+rVV10": "2.1e2, 2.3e4, 4.9e6, 9.5e7", "PBEsol": "5.5e1, 7.9e3, 2.3e6, 5.2e7", "RPBE": "1.9e3, 1.3e5, 1.7e7, 2.5e8", "fastest_over_slowest": "35, 17, 7.5, 4.8"}, "descending by a hop": {"prefactor": "2.3e12, 2.3e12, 2.3e12, 2.3e12 (from vibrations of 2.6, 3.3 and 4.6 THz at the site, and 3.8 and 4.5 THz across the saddle)", "r²SCAN+rVV10": "9.0e3, 4.4e5, 3.7e7, 4.4e8", "PBEsol": "6.6e3, 3.4e5, 3.1e7, 3.8e8", "RPBE": "5.4e4, 1.8e6, 1.0e8, 9.6e8", "fastest_over_slowest": "8.2, 5.4, 3.3, 2.5"}, "descending by exchange": {"prefactor": "2.5e12, 2.5e12, 2.5e12, 2.5e12 (assumed to be that for hopping on the terrace, so these rates may be tenfold off or more)", "note": "The barrier is under 3 kT from 100 °C in PBEsol, and from 250 °C in RPBE, and from 400 °C in r²SCAN+rVV10. The motion is then no longer by separate hops, and the rate is only a scale.", "r²SCAN+rVV10": "1.0e10, 3.2e10, 1.1e11, 2.2e11", "PBEsol": "9.6e10, 1.9e11, 3.9e11, 5.9e11", "RPBE": "3.1e10, 7.5e10, 2.1e11, 3.6e11", "fastest_over_slowest": "9.2, 5.9, 3.5, 2.7"}}, "sites_and_saddles_in_r²SCAN+rVV10": {"terrace site": {"nearest_neighbours_A": "2 Au at 2.63, 1 Au at 2.64", "distance_beyond_the_edge's_row_A": -3.95, "height_over_the_edge's_row_A": 2.08, "most_displaced_atom_of_the_slab": "Au, by 0.34 Å", "adatom's_Bader_charge_e": 0.56, "adatom's_Hirshfeld_moment_muB": 0.0, "change_in_the_work_function_eV": -0.17, "atoms_around_the_adatom_A": "Sb 0.00 0.00 0.00; Au 1.61 0.44 -2.04; Au -1.61 0.44 -2.04; Au 0.00 -2.21 -1.45; Au 0.00 2.74 -2.48; Au 2.91 -2.02 -1.56; Au -2.92 -2.02 -1.56"}, "saddle on the terrace": {"energy_over_the_terrace_site_eV": 0.168, "nearest_neighbours_A": "1 Au at 2.61, 1 Au at 2.62, 1 Au at 2.74", "distance_beyond_the_edge's_row_A": -3.31, "height_over_the_edge's_row_A": 2.11, "most_displaced_atom_of_the_slab": "Au, by 0.39 Å", "adatom's_Bader_charge_e": 0.56, "adatom's_Hirshfeld_moment_muB": 0.0, "change_in_the_work_function_eV": -0.18, "adatom's_rough_share_of_the_motion_along_the_path": 0.58, "atoms_around_the_adatom_A": "Sb 0.00 0.00 0.00; Au 1.19 -1.61 -1.67; Au -0.58 1.19 -2.26; Au -1.93 -1.25 -1.48; Au 2.38 0.97 -2.12; Au -0.52 -3.78 -1.40"}, "site at the brink": {"energy_over_the_terrace_site_eV": -0.232, "nearest_neighbours_A": "1 Au at 2.59, 2 Au at 2.65", "distance_beyond_the_edge's_row_A": -1.09, "height_over_the_edge's_row_A": 1.93, "most_displaced_atom_of_the_slab": "Au, by 0.59 Å", "adatom's_Bader_charge_e": 0.55, "adatom's_Hirshfeld_moment_muB": 0.0, "change_in_the_work_function_eV": -0.13, "atoms_around_the_adatom_A": "Sb 0.00 0.00 0.00; Au 0.00 -2.04 -1.60; Au 1.56 0.97 -1.91; Au -1.56 0.97 -1.91; Au 2.90 -1.50 -1.65; Au -2.90 -1.50 -1.65; Au 0.00 3.26 -2.49"}, "saddle of the descent by a hop": {"energy_over_the_terrace_site_eV": 0.266, "nearest_neighbours_A": "2 Au at 2.55", "distance_beyond_the_edge's_row_A": 1.11, "height_over_the_edge's_row_A": 1.73, "most_displaced_atom_of_the_slab": "Au, by 0.28 Å", "adatom's_Bader_charge_e": 0.49, "adatom's_Hirshfeld_moment_muB": 0.43, "cell's_moment_muB": 0.38, "change_in_the_work_function_eV": -0.12, "adatom's_rough_share_of_the_motion_along_the_path": 0.91, "atoms_around_the_adatom_A": "Sb 0.00 0.00 0.00; Au 1.67 0.60 -1.83; Au -1.67 0.60 -1.83; Au 0.00 3.00 -2.23; Au 1.45 -1.74 -3.56; Au -1.45 -1.74 -3.56; Au 0.00 0.69 -4.21"}, "saddle of the descent by exchange": {"energy_over_the_terrace_site_eV": -0.091, "nearest_neighbours_A": "1 Au at 2.67, 2 Au at 2.74, 1 Au at 2.81, 1 Au at 3.18", "distance_beyond_the_edge's_row_A": -0.09, "height_over_the_edge's_row_A": 0.79, "most_displaced_atom_of_the_slab": "Au, by 2.28 Å, with its neighbours 1 Au at 2.66, 1 Sb at 2.67, 1 Au at 2.72, 1 Au at 2.76 Å", "adatom's_Bader_charge_e": 0.56, "adatom's_Hirshfeld_moment_muB": 0.0, "change_in_the_work_function_eV": -0.12, "adatom's_rough_share_of_the_motion_along_the_path": 0.6, "atoms_around_the_adatom_A": "Sb 0.00 0.00 0.00; Au -1.50 -2.16 -0.46; Au 2.63 -0.29 -0.71; Au 1.20 2.23 -1.06; Au -1.70 1.98 -1.04; Au 1.03 -0.27 -3.00; Au -3.42 -0.26 -0.66; Au -1.76 -0.30 -3.04; Au -0.18 -2.81 -2.68"}, "site at the step's foot": {"nearest_neighbours_A": "4 Au at 2.75, 1 Au at 3.03", "distance_beyond_the_edge's_row_A": 2.41, "height_over_the_edge's_row_A": 0.06, "most_displaced_atom_of_the_slab": "Au, by 0.16 Å", "adatom's_Bader_charge_e": 0.55, "adatom's_Hirshfeld_moment_muB": 0.0, "change_in_the_work_function_eV": -0.08, "atoms_around_the_adatom_A": "Sb 0.00 0.00 0.00; Au 1.55 -0.16 -2.26; Au -1.55 -0.16 -2.27; Au -1.51 2.26 -0.44; Au 1.51 2.26 -0.44; Au 0.00 -2.53 -1.66; Au 0.00 2.33 -2.90"}, "saddle along the step's foot": {"energy_over_the_terrace_site_eV": -0.212, "nearest_neighbours_A": "1 Au at 2.64, 1 Au at 2.77, 1 Au at 2.79, 1 Au at 2.88", "distance_beyond_the_edge's_row_A": 3.24, "height_over_the_edge's_row_A": -0.08, "most_displaced_atom_of_the_slab": "Au, by 0.37 Å", "adatom's_Bader_charge_e": 0.54, "adatom's_Hirshfeld_moment_muB": 0.0, "change_in_the_work_function_eV": -0.11, "adatom's_rough_share_of_the_motion_along_the_path": 0.65, "atoms_around_the_adatom_A": "Sb 0.00 0.00 0.00; Au -0.07 0.71 -2.54; Au 1.45 -1.72 -1.61; Au -1.54 -1.70 -1.59; Au -0.05 2.84 -0.48; Au 2.90 0.66 -2.17; Au -3.01 0.66 -2.18; Au 2.86 3.02 -0.53"}}, "clean_surface": {"work_function_eV": {"r²SCAN+rVV10": 5.18, "PBEsol": 5.22, "RPBE": 4.96}}, "free_atom": {"moment_muB": {"r²SCAN+rVV10": 3.0, "PBEsol": 3.0, "RPBE": 3.0}}, "run_times": ["r²SCAN+rVV10 relaxation of a bulk metal in the DFT code (1 atoms): 8 s on 8 vCPUs (AMD EPYC).", "r²SCAN+rVV10 relaxation of a clean slab (80 atoms): 955 s on 16 vCPUs (Intel Xeon).", "search for sites and paths on the learned potential PET-MAD-S v1.6.0 (81 atoms): 747 s on 8 vCPUs (AMD EPYC).", "r²SCAN+rVV10 single points that steer the search in the DFT code, 9 runs (81 atoms): 12 to 23 s each on one H100.", "search for sites and paths on the learned potential PET-MAD-S v1.6.0, corrected to the DFT points so far, 5 runs (81 atoms): 414 to 655 s each on 8 vCPUs (AMD EPYC, Intel Xeon).", "r²SCAN+rVV10 points that settle a minimum, and its search for lower states, in the DFT code, 4 runs (81 atoms): 40 to 54 s each on one H100.", "r²SCAN+rVV10 points that settle a saddle, and its search for lower states, in the DFT code, 5 runs (81 atoms): 48 to 95 s each on one H100.", "r²SCAN+rVV10 single point of a clean slab, with the search for lower states, in the DFT code (80 atoms): 1,278 s on 16 vCPUs (Intel Xeon).", "r²SCAN+rVV10 states of a free atom in the DFT code (1 atoms): 40 s on 8 vCPUs (AMD EPYC).", "r²SCAN+rVV10 single points for the adatom's vibrations in the DFT code, 6 runs (81 atoms): 25 to 46 s each on one H100.", "PBEsol relaxation of a bulk metal in the DFT code (1 atoms): 7 s on 8 vCPUs (AMD EPYC).", "PBEsol relaxation of a clean slab, 2 runs (80 atoms): 139 to 552 s each on 16 vCPUs (Intel Xeon).", "PBEsol single point of a clean slab, with the search for lower states, in the DFT code (80 atoms): 407 s on 16 vCPUs (AMD EPYC).", "PBEsol states of a free atom in the DFT code (1 atoms): 12 s on 8 vCPUs (AMD EPYC).", "PBEsol points that settle a minimum, and its search for lower states, in the DFT code, 3 runs (81 atoms): 41 to 52 s each on one H100.", "PBEsol points that settle a saddle, and its search for lower states, in the DFT code, 5 runs (81 atoms): 39 to 59 s each on one H100.", "RPBE relaxation of a bulk metal in the DFT code (1 atoms): 7 s on 8 vCPUs (AMD EPYC).", "RPBE relaxation of a clean slab, 2 runs (80 atoms): 68 to 495 s each on 16 vCPUs (AMD EPYC, Intel Xeon).", "RPBE single point of a clean slab, with the search for lower states, in the DFT code (80 atoms): 672 s on 16 vCPUs (Intel Xeon).", "RPBE states of a free atom in the DFT code (1 atoms): 14 s on 8 vCPUs (AMD EPYC).", "RPBE points that settle a minimum, and its search for lower states, in the DFT code, 3 runs (81 atoms): 42 to 51 s each on one H100.", "RPBE points that settle a saddle, and its search for lower states, in the DFT code, 5 runs (81 atoms): 48 to 76 s each on one H100."]}